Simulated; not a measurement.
{"fragment": "Pt(CH2CHCH)", "formula": "PtC3H4", "face": "PtSi(011)", "about": "Part of a network of reactions for the thermal atomic layer deposition of PtSi on itself. The slab was cut from the crystal at rev-vdW-DF2's lattice (a = 5.657, b = 3.626, c = 5.967 Å), and is 8.2 Å thick, with its lowest 50% of atoms held and Si outermost. In rev-vdW-DF2 it had the lowest surface energy of 37 endings of 9 low-index faces that aren't polar, each in its smallest cell, at chemical potentials midway between those of the film's equilibria with its two neighbouring solids. In rev-vdW-DF2's tests of this slab with Cl, CO and an adatom, a finer k-mesh than the energies' moved an energy of adsorption by up to 0.02 eV (1.4%), and more held layers by 0.11 eV (9.7%), where the percentages are of those energies' mean size.", "method": "Plane-wave PAW DFT. rev-vdW-DF2 made the structures and vibrations, from starts that learned potentials proposed, and r²SCAN+rVV10, optB88-vdW and RPBE are single points on those structures. optB88-vdW is close kin to rev-vdW-DF2, so their agreement shows little, and RPBE has no dispersion, so it binds large fragments too weakly. A star marks what is adsorbed. Each fragment is alone in its cell on a clean face, where a film that grows is crowded and rough. Energies are electronic, with no zero-point energy unless they say so. The slab is Pt48Si48, with its lowest 48 atoms held, in a cell of 1.58 nm² by 25 Å, with a dipole correction. Its k-mesh is 2×2 shifted for structures and 2×2 shifted for energies, which are extrapolated from a Gaussian smearing of 0.2 eV. Each energy had a search for lower electronic states. rev-vdW-DF2's also tested for a magnet, and the other methods have spin only where it found one. Free molecules and solids were relaxed in rev-vdW-DF2 too, in cells and meshes of their own, and each method has one cutoff for them and the slab. Atoms count as bonded within 1.22 times the sum of their covalent radii plus 0.1 Å, and hollows of different stacking aren't told apart. Wavenumbers are with the slab held still, so by the reduced mass the stretch of a bond to one of its atoms is too low, by up to about half where that atom is much the lighter.", "search": "The learned potential PET-MAD relaxed 112 starts, which were made by docking it at random sites. It then tried 64 changes to the lowest. Another learned potential relaxed 144 more starts. DFT relaxed 6 of the proposed structures. Its state came from none of those searches' starts, but from a second search or a saddle's descent.", "known_errors": ["Against 9 binding energies of H, O and small molecules on Ru, Rh and Ir, derived from measurements, the mean absolute error was 0.33 eV (29% of the mean size) in rev-vdW-DF2, 0.49 (43%) in r²SCAN+rVV10, 0.33 (29%) in optB88-vdW and 0.29 (25%) in RPBE. In rev-vdW-DF2, all of them were too strong. RPBE's error is mostly that of NH₃ and two alkanes, which it binds too weakly or not at all. In rev-vdW-DF2, 7 differences between them of over 0.2 eV (0.61 on average) were 25% off, and 100% had the right sign. So rev-vdW-DF2 missed our pass mark (0.2 eV and 25%, with differences under 50% off and 85% right in sign). Trends between faces are barely tested. No measured case had a halogen, a precursor or a large ligand, or was on Mo or a compound.", "In all 26 whole reactions that were checked against tabulated enthalpies (of metal halides, carbonyls and RuO₄), all four methods put the way from the gaseous precursor to the film too far uphill, by a mean 1.6 to 1.9 eV a molecule (47% to 57% of the mean size). Their spread doesn't show this error, and how it's shared among the steps is unknown.", "A random 75 early fragments were searched again, about three times as hard and from another seed. In rev-vdW-DF2 that found a state over 0.1 eV lower (3% of a mean formation energy) in 6 of them, by at most 0.8 eV. The larger ones among them had had about 50 to 65 starts on PET-MAD, where later ones have 112."], "first_starts_that_became_something_else_on_PET-MAD": {"Pt* + CH2CHCH*": 1, "Pt(cyclo[CH2CHCH])*": 1}, "formation_energy_eV": {"reaction": "Pt(solid) + 3 CH4(g) → Pt(CH2CHCH)* + 4 H2(g)", "rev-vdW-DF2": 2.43, "r²SCAN+rVV10": 2.52, "optB88-vdW": 2.46, "RPBE": 3.24, "range": "0.81 eV, 30% of their mean size (0.09 eV without RPBE)", "signs": "agree"}, "in_rev-vdW-DF2": {"bonded": "Pt to 3 Pt and 2 Si; C to 1 Si (×2)", "bonds_to_the_slab_Å": {"Pt1–Si(s)": [2.43, 2.66], "Pt1–Pt(s)": [2.85, 2.86, 2.91], "C2–Si(s)": [1.89], "C6–Si(s)": [1.92]}, "own_bonds_Å": {"Pt1–C2": 2.26, "C2–H3": 1.1, "Pt1–C4": 2.25, "C2–C4": 1.43, "C4–H5": 1.1, "C4–C6": 1.53, "C6–H7": 1.1, "C6–H8": 1.11}, "bader_charge_e": -1.56, "bader_charges_e": {"Pt1": -0.29, "C2": -0.76, "H3": 0.06, "C4": -0.04, "H5": 0.04, "C6": -0.64, "H7": 0.04, "H8": 0.03}, "work_function_eV": {"clean": 5.07, "with_it": 4.7}, "d_band_centre_of_the_bonded_atoms_when_clean_eV": -3.44, "largest_move_of_a_slab_atom_Å": 0.31, "poses_and_their_eV_above_it_on_the_structures_mesh": [["Pt to 3 Pt and 2 Si; C to 1 Si (×2)", 0.0], ["Pt to 2 Pt and 1 Si; C to 1 Si (×2)", 0.22], ["Pt to 4 Pt and 2 Si; C to 1 Si", 0.45], ["Pt to 3 Pt and 2 Si; C to 1 Si", 0.57], ["Pt to 4 Pt and 2 Si; C to 1 Si", 0.59]], "structure_Å": "Pt1 0.00 0.00 0.69; C2 1.79 -1.08 1.57; H3 2.25 -0.36 2.26; C4 0.59 -1.72 2.02; H5 0.25 -1.41 3.02; C6 0.07 -3.11 1.66; H7 -1.02 -3.12 1.79; H8 0.47 -3.81 2.42; Si(s) -0.23 0.44 -1.92; Pt(s) 0.67 -1.78 -1.43; Pt(s) 2.14 0.74 -1.06; Pt(s) -2.23 -0.81 -0.99; Si(s) -1.86 1.44 0.11; Si(s) 2.73 -1.45 -0.02; Si(s) 0.43 -3.86 -0.06"}, "run_times": ["a search for a fragment's poses with the learned potential PET-MAD (104 atoms): 935 s on 16 vCPUs (Intel Xeon).", "relaxations with a learned potential, and not DFT (104 atoms): 27 s on one shared H100.", "rev-vdW-DF2 relaxation of a slab, 7 runs (96 to 104 atoms): 43 to 538 s each on 16 vCPUs (AMD EPYC, Intel Xeon).", "rev-vdW-DF2 single point on a slab, with a search for lower electronic states, 3 runs (96 to 104 atoms): 25 to 432 s each on 16 vCPUs (AMD EPYC, Intel Xeon).", "r²SCAN+rVV10 single point on a slab, with a search for lower electronic states, 2 runs (96 to 104 atoms): 137 to 151 s each on 16 vCPUs (AMD EPYC).", "optB88-vdW single point on a slab, with a search for lower electronic states, 2 runs (96 to 104 atoms): 42 to 57 s each on 16 vCPUs (AMD EPYC, Intel Xeon).", "RPBE single point on a slab, with a search for lower electronic states, 2 runs (96 to 104 atoms): 25 to 78 s each on 16 vCPUs (AMD EPYC, Intel Xeon).", "rev-vdW-DF2 force constants of an adsorbate by finite differences in the DFT code, 2 runs (104 atoms): 526 to 1,114 s each on 16 vCPUs (AMD EPYC, Intel Xeon)."]}